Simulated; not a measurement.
{"formula": "TiCoSb", "space_group": "F-43m", "property": "sound speeds, the Debye temperature, and rough estimates of the thermal conductivity", "method": {"name": "Christoffel's equation for sound, starting from the crystal as relaxed in vdW-DF3-opt2", "program": "VASP 6.6.1", "run_in": "vdW-DF3-opt2", "by_quantity": ["Debye temperature, longitudinal speed of sound, transverse speed of sound: vdW-DF3-opt2, from the elastic constants"], "in_general": "The elastic constants, from strained cells in the ground state's own method, give the speeds and the Debye temperature. Cahill's model gives the conductivity of a glass, and Slack's formula a rough one for the crystal, with no scattering calculated and the anharmonicity guessed from Poisson's ratio. In our test on 51 measured crystals, with r²SCAN's elastic constants, Slack's was typically off by a factor of 2.6, either way. The ground state's own program gives the stresses. Our own scripts fit the elastic constants to them, and apply the published formulas."}, "structure": {"cell": {"a": 5.852}, "sites": [["Ti", "4a", 0, 0, 0], ["Co", "4c", 0.25, 0.25, 0.25], ["Sb", "4b", 0.5, 0.5, 0.5]], "relaxed_in": "vdW-DF3-opt2", "starting_structure": "a calculated one from the Materials Project"}, "values": {"longitudinal_sound_speed_of_a_polycrystal_in_km/s": 5.77, "shear_sound_speed_of_a_polycrystal_in_km/s": 3.19, "Debye_mean_of_the_sound_speeds_in_km/s": 3.55, "highest_sound_speed_in_any_direction_in_km/s": 5.98, "lowest_sound_speed_in_any_direction_in_km/s": 3.02, "acoustic_impedance_of_a_polycrystal_in_MRayl": 43.7, "Debye_temperature_from_the_elastic_constants_in_K": 414, "least_lattice_thermal_conductivity_at_300_K_by_Cahill's_model_in_W/(m_K)": 0.91, "lattice_thermal_conductivity_at_300_K_by_Slack's_formula_in_W/(m_K)": 25.5}, "notes_on_the_results": {"notes": ["Sound, from the elastic constants by VASP's vdW-DF3-opt2: in a polycrystal 5.77 km/s lengthwise and 3.19 in shear, from a bulk modulus of 149 GPa, a shear modulus of 77.2 GPa and a density of 7.57 g/cm³. Its acoustic impedance is 43.7 MRayl.", "The three waves' speeds in km/s are 5.98, 3.02 and 3.02 along a. Over all directions they range from 3.02 to 5.98.", "Debye temperature: 414 K, from a mean speed of 3.55 km/s, which is over the single crystal's directions and weights the slowest waves most.", "Cahill's model gives 0.91 W/(m K) at 300 K for the conductivity that its lattice would have as a glass, which is roughly the least that it could have.", "Slack's formula gives 25 W/(m K) at 300 K, for 3 atoms in the primitive cell and a Grüneisen parameter of 1.65, which is only guessed from Poisson's ratio, 0.28. No scattering of phonons was calculated."]}, "run_times": {"this_calculation": ["The learned potential PET-OMat, finite-difference Hessian to precondition DFT's relaxation, 2 runs (3 atoms): 8 s each on 4 vCPUs (AMD EPYC).", "VASP, vdW-DF3-opt2 relaxation in a fixed cell for the elastic constants, 2 runs (3 atoms, 7×7×7 k-mesh, 3 steps): 79 s to 3.1 min each on 16 vCPUs.", "Together these used 72 vCPU-minutes."]}}